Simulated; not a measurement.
{"formula": "Y6C2S", "space_group": "C2/m", "property": "electric field gradients and quadrupole couplings", "method": {"name": "r²SCAN", "program": "dft", "known_error": "In our tests on 74 crystals, 83 quadrupole couplings of various elements lay typically 10% from the measured ones, and within 25% four times in five, though small ones can be far off."}, "notes": ["The gradients are for atoms at rest. Vzz is the tensor's principal value of largest size. A coupling is the size of eQVzz/h, for the isotope's tabulated quadrupole moment Q (Stone, IAEA, INDC(NDS)-0833, 2021). A site's number counts its element's sites in the structure's order."], "caution": "Some of these results are doubtful; see the notes after them.", "values": {"sites": {"Y1": {"Vzz_1e21_V_per_m2": -1.27, "asymmetry": 0.18}, "Y2": {"Vzz_1e21_V_per_m2": 6.14, "asymmetry": 0.22}, "Y3": {"Vzz_1e21_V_per_m2": -5.17, "asymmetry": 0.36}, "C": {"Vzz_1e21_V_per_m2": 0.46, "asymmetry": 0.54}, "S": {"Vzz_1e21_V_per_m2": 1.43, "asymmetry": 0.23, "Vzz_axis": "at 47° to its shortest bond (to Y)", "isotope": "33S", "quadrupole_coupling_size_MHz": 2.4, "highest_NQR_line_MHz": 1.21}}}, "structure": {"cell": {"a": 15.976, "b": 3.688, "c": 7.58, "beta": 103.38}, "sites": [["Y", "4i", 0.1704, 0, 0.5627], ["Y", "4i", 0.1733, 0, 0.117], ["Y", "4i", 0.4902, 0, 0.7366], ["C", "4i", 0.3324, 0, 0.6647], ["S", "2a", 0, 0, 0]], "relaxed_in": "r²SCAN", "starting_structure": "a calculated one from the Alexandria database"}, "ground_state": {"method": "r²SCAN", "program": "dft", "energy_above_hull_meV_per_atom": 50, "magnetic_order": "none"}, "notes_on_the_results": {"notes": ["By Löwdin's projections, S's p orbital along the axis of Vzz holds 1.54 electrons, and the two across it 1.56 each on average. These counts move charge from anions to cations, so they compare only between sites with like neighbours, and to about 0.03 electron. In our tests an imbalance of under 0.2 electron followed the gradient poorly.", "At Y1, Y2, Y3 and C, a coarser mesh of k-points may change the gradient by up to a quarter, or by 0.04 × 10²¹ V/m² where it is small."]}, "run_times": {"this_property": ["r²SCAN single point with electric field gradients, 2 runs (9 atoms): 13 s (972 k-points) and 28 s (2,160 k-points) on 16 vCPUs (AMD EPYC).", "r²SCAN single point (9 atoms, 450 k-points): 15 s on 16 vCPUs (AMD EPYC).", "Together these used 15 vCPU-minutes."]}}